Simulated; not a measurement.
{"formula": "Sr6ZnTc2O12", "space_group": "C2/m", "property": "band gap", "method": {"name": "HSE06, without phonons or spin–orbit coupling", "program": "dft", "known_error": "In our one test on a magnet of a 4d or 5d metal HSE06's gap was about 2 eV wider than the measured one, and in 44 magnetic insulators of 3d metals it missed by 0.7 eV on average."}, "notes": ["The remaining notes are on the crystal's structure and ground state.", "r²SCAN can choose the wrong magnetic order, or give one to a crystal that really has none."], "caution": "Some of these results are doubtful; see the notes after them.", "structure": {"cell": {"a": 16.614, "b": 5.532, "c": 6.925, "beta": 113.55}, "sites": [["Sr", "4i", 0.1109, 0, 0.7069], ["Sr", "4i", 0.2071, 0, 0.2951], ["Sr", "4i", 0.4514, 0, 0.7116], ["Zn", "2a", 0, 0, 0], ["Tc", "4i", 0.3325, 0, 0.0013], ["O", "4e", 0.25, 0.25, 0], ["O", "4i", 0.0561, 0, 0.3322], ["O", "4i", 0.2798, 0, 0.6822], ["O", "4i", 0.3855, 0, 0.3175], ["O", "8j", 0.0877, 0.2596, 0.0007]], "relaxed_in": "r²SCAN", "starting_structure": "a guess, made by putting other elements into another crystal's structure, and relaxing or resizing it with learned potentials"}, "values": {"band_gap_eV": 1.47, "gap_type": null, "least_direct_gap_eV": null}, "ground_state": {"method": "r²SCAN", "program": "dft", "energy_above_hull_meV_per_atom": 0, "band_gap_eV": 0.34, "magnetic_order": "antiferromagnetic"}, "notes_on_the_results": {"notes": ["Whether the gap is direct is left open, since the calculated cell, of 42 atoms, is nearly 6 copies of a smaller one, whose bands it folds together.", "HSE06's state is the lower of two that were found with the d or f orbitals filled differently, by 6 meV per atom.", "HSE06 can hold up moments and open a false gap in a compound of a 4d or 5d metal that is really a metal, as many ruthenates and molybdates are.", "The remaining notes are on the crystal's structure and ground state.", "In its magnetic order, a distortion strains the crystal by up to 1.0% and shifts atoms by up to 0.02 Å, which is averaged out in the structure that is given."]}, "run_times": {"this_property": ["HSE06 single point with band energies, 2 runs (42 atoms, 18 k-points, bands at 8 k-points, spin-polarised): 58 s to 7.9 min each on 32 vCPUs (AMD EPYC).", "PBEsol+U single point, 6 runs (42 atoms, 8 k-points, spin-polarised): 22 to 33 s each on 4 vCPUs (AMD EPYC), summing to 2.9 min.", "PBEsol+U search for the lowest filling of the orbitals (42 atoms, 8 k-points, spin-polarised, light settings): 2.5 min on 16 vCPUs (AMD EPYC).", "Together these used 5.6 vCPU-hours."]}}